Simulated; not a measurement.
{"formula": "Sc2CoCu", "space_group": "P4/mmm", "property": "Bader charges", "method": {"name": "r²SCAN, with Bader's analysis of the density", "program": "our DFT code", "known_error": "In our tests on over 100 crystals, our DFT code's and VASP's mean charges of an element differed by 0.01 e in the median, and by about 0.3 e at most, in perchlorates, where our DFT code's match a calculation with all the electrons."}, "notes": ["A Bader charge is not an oxidation state: in a salt it's usually smaller, and in an alloy it also counts how the atoms share the space.", "Our own script averages the atoms' charges, and gives any maximum of the density on a bond between two like atoms of a non-metal or metalloid to those atoms.", "Electrons between the atoms, as in an electride, count as an atom's unless the density has a maximum there.", "The remaining notes are on the crystal's structure and ground state.", "r²SCAN can give a metal moments that are too large, or that the real one lacks, and can choose the wrong order."], "caution": "The crystal's structure or ground state is in some doubt; see the notes after the results.", "values": {"mean_charges_e": {"Sc": 1.45, "Co": -1.55, "Cu": -1.36}, "mean_basin_volumes_Å3": {"Sc": 11.2, "Co": 21.1, "Cu": 21.7}}, "structure": {"cell": {"a": 3.178, "c": 6.455}, "sites": [["Sc", "2g", 0, 0, 0.2381], ["Co", "1c", 0.5, 0.5, 0], ["Cu", "1d", 0.5, 0.5, 0.5]], "relaxed_in": "r²SCAN", "starting_structure": "a calculated one from the Alexandria database"}, "ground_state": {"method": "r²SCAN", "program": "our DFT code", "energy_above_hull_meV_per_atom": 0, "magnetic_order": "antiferromagnetic"}, "notes_on_the_results": {"notes": ["The remaining notes are on the crystal's structure and ground state.", "Learned potentials relaxed some other structures of this formula and put them higher, and DFT didn't calculate them, so one may still be lower."]}, "run_times": {"this_property": ["Our DFT code, r²SCAN single point with Bader charges (8 atoms, 1,734 k-points, spin-polarised): 30 s on 16 vCPUs (AMD EPYC)."]}}